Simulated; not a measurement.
{"series": "2 F at the O vacancy of monoclinic HfO₂ in a stack of monoclinic HfO₂(001) on amorphous SiO₂, by its depth at interface 1, monoclinic HfO₂(001) under amorphous SiO₂", "what_changes": "its depth, and with it the local bonds and strain, which differ from site to site", "about": "These values are gathered from the members' own records, and the series may have further members that aren't given here. A pair of members is compared in the methods that have both. The methods disagree on it if two put it in opposite orders, each by more than any stated margin, and it's otherwise too close to tell if one is within that margin. Signs are counted likewise. A percentage is null where the mean size is within the margin. Agreement between methods doesn't show that they're right.", "quantities": [{"quantity": "the binding energy against the free atoms or radicals, in eV, with the Fermi level at mid-gap in monoclinic HfO₂", "methods_and_checks": ["Plane-wave PAW DFT, with waves that fade out about a cutoff of 510 eV and end at 561, the one k-point (¼, ¼, ¼) and 0.01 eV of Gaussian smearing. The meta-GGA r²SCAN and the screened hybrid HSE06 each relaxed all the atoms, at a fixed lattice. The learned potential PET-MAD proposed the forms. Each defect is in its lowest held charge, and a group such as OH is whole unless a note says otherwise. A layer's band edges are calculated apart, in the same functional on a k-mesh, and lined up by the potential at its inner atoms. They are the bulk material's, and lack a thin layer's confinement, though a monolayer's are those of the lone sheet. A crystal's have r²SCAN's shift from spin–orbit coupling, which nothing else has, and a glass's lie in the tails of its bands. Against 10 measured activation energies of H₂'s reaction with dangling bonds and of the H's loss, with zero-point terms, HSE06 was 0.35 eV off on average (16% of their size). That missed our marks, but beat predicting no change between like cases. The others' mean misses were: HISS 0.36 eV (17%), r²SCAN 0.39 eV (18%). At the Si and Ge of a channel, its barriers counted from H₂ in the gas were on average 0.33 eV too low (21%), and its energies to free an H atom 0.48 eV too high (18%). Some of the measured barriers count from H₂ dissolved in the oxide, which could move that first error by 0.1 eV (6%) either way. Those are all in Si, SiGe, SiC or SiO₂, and no other material's, passivant's or step's energy was checked. r²SCAN's anharmonic X–H stretches were on average 2.6% from 12 measured ones, some of them on free surfaces. That failed our check, as it did no better between like cases than predicting no change. Against 10 measured levels of dangling bonds at Si and SiC under SiO₂, HSE06 was 0.58 eV off on average (28% of the gap). That failed our check, as it did no better between like cases than predicting no change. On Si its +1/0 levels were on average 0.31 eV too low (28%), and its 0/−1 levels 0.13 eV too high (12%). On SiC those of a C adatom over a second-layer C, which may not be the measured centre, were 2.01 eV too high (62%). Against 46 measured levels of main-group defects in bulk crystals, placed in the middle of such stacks' channels, HSE06 gave a value for 43, and was 0.13 eV off on average (7% of the gap). That missed our marks, but beat predicting no change between like cases. Against 24 measured levels of transition metals placed likewise, HSE06 was 0.18 eV off on average (13% of the gap). That passed our check. Against 9 measured levels in insulators, which are less surely assigned, HSE06 gave a value for 7, and was 0.54 eV off on average (8% of the insulator's calculated gap), mostly too low. That missed our marks, but beat predicting no change between like cases. Against 36 measured valence offsets at insulators, HSE06 was 0.73 eV off on average (36% of their size), mostly too low. That missed our marks, but beat predicting no change between like cases. HSE06's isotropic hyperfine couplings were a median of 22% from 9 measured ones. That missed our marks, but beat predicting no change between like cases. For monoclinic HfO₂(001) on amorphous SiO₂, the HSE06 barrier for holes from monoclinic HfO₂ into amorphous SiO₂, as a mean over its interfaces, is 0.44 eV (43%) under the median of 2 laboratories' measurements."], "members": [{"member": "at a depth of 0.7 Å (O191, which was bonded to two Hf)", "note": "At mid-gap HSE06 has the charge +2 when bare, and 0 with the passivant. With the passivant: In HSE06 these atoms have left their sites in the clean stack, by up to 2.2 Å: in charge +2, O241. The energies and levels of such a charge include that rearrangement. With the passivant: In HSE06's charge +2 the stack's own anions have bonded to each other (O122–O241), which takes two holes. A level that makes such a bond may be the stack's own, and the search reaches it beside only some defects.", "HSE06": 9.25, "HISS": 9.24, "r²SCAN": 10.24}, {"member": "at a depth of 1.5 Å (O129, which was bonded to three Hf)", "note": "At mid-gap HSE06 has the charge +2 when bare, and 0 with the passivant. With the passivant: In charge −1 the atoms ended in different forms in HSE06 and r²SCAN, so part of their difference is one of structure.", "HSE06": 10.55, "HISS": 10.58, "r²SCAN": 11.58}, {"member": "at a depth of 2.5 Å (O114, which was bonded to four Hf)", "note": "At mid-gap HSE06 has the charge +2 when bare, and 0 with the passivant. With the passivant: In HSE06's charge +2 the stack's own anions have bonded to each other (O122–O241), which takes two holes. A level that makes such a bond may be the stack's own, and the search reaches it beside only some defects.", "HSE06": 9.64, "HISS": 9.64, "r²SCAN": 10.75}, {"member": "at a depth of 5.9 Å (O52, which was bonded to three Hf)", "note": "At mid-gap HSE06 has the charge +2 when bare, and 0 with the passivant. With the passivant: In HSE06's charge +2 the stack's own anions have bonded to each other (O122–O241), which takes two holes. A level that makes such a bond may be the stack's own, and the search reaches it beside only some defects.", "HSE06": 9.45, "HISS": 9.42, "r²SCAN": 10.53}], "agreement": {"margin": 0.05, "all methods": {"on_each_member's_sign": {"agree": 4, "disagree": 0}, "on_each_pair's_order": {"agree": 6, "disagree": 0}}, "HISS against HSE06": {"on_each_member's_sign": {"agree": 4, "disagree": 0}, "on_each_pair's_order": {"agree": 6, "disagree": 0}, "mean_difference": -0.0025, "mean_absolute_difference_as_percent_of_the_mean_size": 0.2, "mean_absolute_difference_in_changes_between_members_as_percent_of_their_mean_size": 4.6}, "r²SCAN against HSE06": {"on_each_member's_sign": {"agree": 4, "disagree": 0}, "on_each_pair's_order": {"agree": 6, "disagree": 0}, "mean_difference": 1.05, "mean_absolute_difference_as_percent_of_the_mean_size": 10.8, "mean_absolute_difference_in_changes_between_members_as_percent_of_their_mean_size": 10.0}}}, {"quantity": "the energy that passivation takes up, in eV, with atoms exchanged with their elements and the Fermi level at mid-gap in monoclinic HfO₂", "methods_and_checks": ["Plane-wave PAW DFT, with waves that fade out about a cutoff of 510 eV and end at 561, the one k-point (¼, ¼, ¼) and 0.01 eV of Gaussian smearing. The meta-GGA r²SCAN and the screened hybrid HSE06 each relaxed all the atoms, at a fixed lattice. The learned potential PET-MAD proposed the forms. Each defect is in its lowest held charge, and a group such as OH is whole unless a note says otherwise. A layer's band edges are calculated apart, in the same functional on a k-mesh, and lined up by the potential at its inner atoms. They are the bulk material's, and lack a thin layer's confinement, though a monolayer's are those of the lone sheet. A crystal's have r²SCAN's shift from spin–orbit coupling, which nothing else has, and a glass's lie in the tails of its bands. Against 10 measured activation energies of H₂'s reaction with dangling bonds and of the H's loss, with zero-point terms, HSE06 was 0.35 eV off on average (16% of their size). That missed our marks, but beat predicting no change between like cases. The others' mean misses were: HISS 0.36 eV (17%), r²SCAN 0.39 eV (18%). At the Si and Ge of a channel, its barriers counted from H₂ in the gas were on average 0.33 eV too low (21%), and its energies to free an H atom 0.48 eV too high (18%). Some of the measured barriers count from H₂ dissolved in the oxide, which could move that first error by 0.1 eV (6%) either way. Those are all in Si, SiGe, SiC or SiO₂, and no other material's, passivant's or step's energy was checked. r²SCAN's anharmonic X–H stretches were on average 2.6% from 12 measured ones, some of them on free surfaces. That failed our check, as it did no better between like cases than predicting no change. Against 10 measured levels of dangling bonds at Si and SiC under SiO₂, HSE06 was 0.58 eV off on average (28% of the gap). That failed our check, as it did no better between like cases than predicting no change. On Si its +1/0 levels were on average 0.31 eV too low (28%), and its 0/−1 levels 0.13 eV too high (12%). On SiC those of a C adatom over a second-layer C, which may not be the measured centre, were 2.01 eV too high (62%). Against 46 measured levels of main-group defects in bulk crystals, placed in the middle of such stacks' channels, HSE06 gave a value for 43, and was 0.13 eV off on average (7% of the gap). That missed our marks, but beat predicting no change between like cases. Against 24 measured levels of transition metals placed likewise, HSE06 was 0.18 eV off on average (13% of the gap). That passed our check. Against 9 measured levels in insulators, which are less surely assigned, HSE06 gave a value for 7, and was 0.54 eV off on average (8% of the insulator's calculated gap), mostly too low. That missed our marks, but beat predicting no change between like cases. Against 36 measured valence offsets at insulators, HSE06 was 0.73 eV off on average (36% of their size), mostly too low. That missed our marks, but beat predicting no change between like cases. HSE06's isotropic hyperfine couplings were a median of 22% from 9 measured ones. That missed our marks, but beat predicting no change between like cases. For monoclinic HfO₂(001) on amorphous SiO₂, the HSE06 barrier for holes from monoclinic HfO₂ into amorphous SiO₂, as a mean over its interfaces, is 0.44 eV (43%) under the median of 2 laboratories' measurements."], "members": [{"member": "at a depth of 0.7 Å (O191, which was bonded to two Hf)", "note": "At mid-gap HSE06 has the charge +2 when bare, and 0 with the passivant. With the passivant: In HSE06 these atoms have left their sites in the clean stack, by up to 2.2 Å: in charge +2, O241. The energies and levels of such a charge include that rearrangement. With the passivant: In HSE06's charge +2 the stack's own anions have bonded to each other (O122–O241), which takes two holes. A level that makes such a bond may be the stack's own, and the search reaches it beside only some defects.", "HSE06": -7.7, "HISS": -7.94, "r²SCAN": -8.53}, {"member": "at a depth of 1.5 Å (O129, which was bonded to three Hf)", "note": "At mid-gap HSE06 has the charge +2 when bare, and 0 with the passivant. With the passivant: In charge −1 the atoms ended in different forms in HSE06 and r²SCAN, so part of their difference is one of structure.", "HSE06": -9.0, "HISS": -9.29, "r²SCAN": -9.87}, {"member": "at a depth of 2.5 Å (O114, which was bonded to four Hf)", "note": "At mid-gap HSE06 has the charge +2 when bare, and 0 with the passivant. With the passivant: In HSE06's charge +2 the stack's own anions have bonded to each other (O122–O241), which takes two holes. A level that makes such a bond may be the stack's own, and the search reaches it beside only some defects.", "HSE06": -8.08, "HISS": -8.34, "r²SCAN": -9.03}, {"member": "at a depth of 5.9 Å (O52, which was bonded to three Hf)", "note": "At mid-gap HSE06 has the charge +2 when bare, and 0 with the passivant. With the passivant: In HSE06's charge +2 the stack's own anions have bonded to each other (O122–O241), which takes two holes. A level that makes such a bond may be the stack's own, and the search reaches it beside only some defects.", "HSE06": -7.89, "HISS": -8.13, "r²SCAN": -8.82}], "agreement": {"margin": 0.05, "all methods": {"on_each_member's_sign": {"agree": 4, "disagree": 0}, "on_each_pair's_order": {"agree": 6, "disagree": 0}}, "HISS against HSE06": {"on_each_member's_sign": {"agree": 4, "disagree": 0}, "on_each_pair's_order": {"agree": 6, "disagree": 0}, "mean_difference": -0.258, "mean_absolute_difference_as_percent_of_the_mean_size": 3.2, "mean_absolute_difference_in_changes_between_members_as_percent_of_their_mean_size": 4.2}, "r²SCAN against HSE06": {"on_each_member's_sign": {"agree": 4, "disagree": 0}, "on_each_pair's_order": {"agree": 6, "disagree": 0}, "mean_difference": -0.895, "mean_absolute_difference_as_percent_of_the_mean_size": 11.0, "mean_absolute_difference_in_changes_between_members_as_percent_of_their_mean_size": 10.3}}}, {"quantity": "the level +2/+1 with the passivant, in eV over the valence edge of monoclinic HfO₂", "methods_and_checks": ["Plane-wave PAW DFT, with waves that fade out about a cutoff of 510 eV and end at 561, the one k-point (¼, ¼, ¼) and 0.01 eV of Gaussian smearing. The meta-GGA r²SCAN and the screened hybrid HSE06 each relaxed all the atoms, at a fixed lattice. The learned potential PET-MAD proposed the forms. Each defect is in its lowest held charge, and a group such as OH is whole unless a note says otherwise. A layer's band edges are calculated apart, in the same functional on a k-mesh, and lined up by the potential at its inner atoms. They are the bulk material's, and lack a thin layer's confinement, though a monolayer's are those of the lone sheet. A crystal's have r²SCAN's shift from spin–orbit coupling, which nothing else has, and a glass's lie in the tails of its bands. Against 10 measured activation energies of H₂'s reaction with dangling bonds and of the H's loss, with zero-point terms, HSE06 was 0.35 eV off on average (16% of their size). That missed our marks, but beat predicting no change between like cases. The others' mean misses were: HISS 0.36 eV (17%), r²SCAN 0.39 eV (18%). At the Si and Ge of a channel, its barriers counted from H₂ in the gas were on average 0.33 eV too low (21%), and its energies to free an H atom 0.48 eV too high (18%). Some of the measured barriers count from H₂ dissolved in the oxide, which could move that first error by 0.1 eV (6%) either way. Those are all in Si, SiGe, SiC or SiO₂, and no other material's, passivant's or step's energy was checked. r²SCAN's anharmonic X–H stretches were on average 2.6% from 12 measured ones, some of them on free surfaces. That failed our check, as it did no better between like cases than predicting no change. Against 10 measured levels of dangling bonds at Si and SiC under SiO₂, HSE06 was 0.58 eV off on average (28% of the gap). That failed our check, as it did no better between like cases than predicting no change. On Si its +1/0 levels were on average 0.31 eV too low (28%), and its 0/−1 levels 0.13 eV too high (12%). On SiC those of a C adatom over a second-layer C, which may not be the measured centre, were 2.01 eV too high (62%). Against 46 measured levels of main-group defects in bulk crystals, placed in the middle of such stacks' channels, HSE06 gave a value for 43, and was 0.13 eV off on average (7% of the gap). That missed our marks, but beat predicting no change between like cases. Against 24 measured levels of transition metals placed likewise, HSE06 was 0.18 eV off on average (13% of the gap). That passed our check. Against 9 measured levels in insulators, which are less surely assigned, HSE06 gave a value for 7, and was 0.54 eV off on average (8% of the insulator's calculated gap), mostly too low. That missed our marks, but beat predicting no change between like cases. Against 36 measured valence offsets at insulators, HSE06 was 0.73 eV off on average (36% of their size), mostly too low. That missed our marks, but beat predicting no change between like cases. HSE06's isotropic hyperfine couplings were a median of 22% from 9 measured ones. That missed our marks, but beat predicting no change between like cases. For monoclinic HfO₂(001) on amorphous SiO₂, the HSE06 barrier for holes from monoclinic HfO₂ into amorphous SiO₂, as a mean over its interfaces, is 0.44 eV (43%) under the median of 2 laboratories' measurements."], "members": [{"member": "at a depth of 0.7 Å (O191, which was bonded to two Hf)", "note": "In HSE06 these two charges are never the lowest together. With the passivant: In HSE06 these atoms have left their sites in the clean stack, by up to 2.2 Å: in charge +2, O241. The energies and levels of such a charge include that rearrangement. With the passivant: In HSE06's charge +2 the stack's own anions have bonded to each other (O122–O241), which takes two holes. A level that makes such a bond may be the stack's own, and the search reaches it beside only some defects.", "HSE06": 1.26, "HISS": 1.64, "TASK": 0.58, "r²SCAN": 0.36}, {"member": "at a depth of 2.5 Å (O114, which was bonded to four Hf)", "note": "With the passivant: In HSE06's charge +2 the stack's own anions have bonded to each other (O122–O241), which takes two holes. A level that makes such a bond may be the stack's own, and the search reaches it beside only some defects.", "HSE06": 0.92, "HISS": 1.3, "TASK": 0.11}, {"member": "at a depth of 5.9 Å (O52, which was bonded to three Hf)", "note": "With the passivant: In HSE06's charge +2 the stack's own anions have bonded to each other (O122–O241), which takes two holes. A level that makes such a bond may be the stack's own, and the search reaches it beside only some defects.", "HSE06": 1.29, "HISS": 1.67, "TASK": 0.46}], "agreement": {"margin": 0.05, "HISS against HSE06": {"on_each_member's_sign": {"agree": 3, "disagree": 0}, "on_each_pair's_order": {"agree": 2, "disagree": 0, "too_close_to_tell": 1}, "mean_difference": 0.38, "mean_absolute_difference_as_percent_of_the_mean_size": 32.9, "mean_absolute_difference_in_changes_between_members_as_percent_of_their_mean_size": 0.0}, "TASK against HSE06": {"on_each_member's_sign": {"agree": 3, "disagree": 0}, "on_each_pair's_order": {"agree": 2, "disagree": 0, "too_close_to_tell": 1}, "mean_difference": -0.773, "mean_absolute_difference_as_percent_of_the_mean_size": 66.9, "mean_absolute_difference_in_changes_between_members_as_percent_of_their_mean_size": 40.5}}}, {"quantity": "the level +1/0 with the passivant, in eV over the valence edge of monoclinic HfO₂", "methods_and_checks": ["Plane-wave PAW DFT, with waves that fade out about a cutoff of 510 eV and end at 561, the one k-point (¼, ¼, ¼) and 0.01 eV of Gaussian smearing. The meta-GGA r²SCAN and the screened hybrid HSE06 each relaxed all the atoms, at a fixed lattice. The learned potential PET-MAD proposed the forms. Each defect is in its lowest held charge, and a group such as OH is whole unless a note says otherwise. A layer's band edges are calculated apart, in the same functional on a k-mesh, and lined up by the potential at its inner atoms. They are the bulk material's, and lack a thin layer's confinement, though a monolayer's are those of the lone sheet. A crystal's have r²SCAN's shift from spin–orbit coupling, which nothing else has, and a glass's lie in the tails of its bands. Against 10 measured activation energies of H₂'s reaction with dangling bonds and of the H's loss, with zero-point terms, HSE06 was 0.35 eV off on average (16% of their size). That missed our marks, but beat predicting no change between like cases. The others' mean misses were: HISS 0.36 eV (17%), r²SCAN 0.39 eV (18%). At the Si and Ge of a channel, its barriers counted from H₂ in the gas were on average 0.33 eV too low (21%), and its energies to free an H atom 0.48 eV too high (18%). Some of the measured barriers count from H₂ dissolved in the oxide, which could move that first error by 0.1 eV (6%) either way. Those are all in Si, SiGe, SiC or SiO₂, and no other material's, passivant's or step's energy was checked. r²SCAN's anharmonic X–H stretches were on average 2.6% from 12 measured ones, some of them on free surfaces. That failed our check, as it did no better between like cases than predicting no change. Against 10 measured levels of dangling bonds at Si and SiC under SiO₂, HSE06 was 0.58 eV off on average (28% of the gap). That failed our check, as it did no better between like cases than predicting no change. On Si its +1/0 levels were on average 0.31 eV too low (28%), and its 0/−1 levels 0.13 eV too high (12%). On SiC those of a C adatom over a second-layer C, which may not be the measured centre, were 2.01 eV too high (62%). Against 46 measured levels of main-group defects in bulk crystals, placed in the middle of such stacks' channels, HSE06 gave a value for 43, and was 0.13 eV off on average (7% of the gap). That missed our marks, but beat predicting no change between like cases. Against 24 measured levels of transition metals placed likewise, HSE06 was 0.18 eV off on average (13% of the gap). That passed our check. Against 9 measured levels in insulators, which are less surely assigned, HSE06 gave a value for 7, and was 0.54 eV off on average (8% of the insulator's calculated gap), mostly too low. That missed our marks, but beat predicting no change between like cases. Against 36 measured valence offsets at insulators, HSE06 was 0.73 eV off on average (36% of their size), mostly too low. That missed our marks, but beat predicting no change between like cases. HSE06's isotropic hyperfine couplings were a median of 22% from 9 measured ones. That missed our marks, but beat predicting no change between like cases. For monoclinic HfO₂(001) on amorphous SiO₂, the HSE06 barrier for holes from monoclinic HfO₂ into amorphous SiO₂, as a mean over its interfaces, is 0.44 eV (43%) under the median of 2 laboratories' measurements."], "members": [{"member": "at a depth of 0.7 Å (O191, which was bonded to two Hf)", "note": "In HSE06 these two charges are never the lowest together. With the passivant: In HSE06 these atoms have left their sites in the clean stack, by up to 2.2 Å: in charge +2, O241. The energies and levels of such a charge include that rearrangement. With the passivant: In HSE06's charge +2 the stack's own anions have bonded to each other (O122–O241), which takes two holes. A level that makes such a bond may be the stack's own, and the search reaches it beside only some defects.", "HSE06": 1.18, "HISS": 1.8, "TASK": 0.23, "r²SCAN": 0.52}, {"member": "at a depth of 2.5 Å (O114, which was bonded to four Hf)", "note": "With the passivant: In HSE06's charge +2 the stack's own anions have bonded to each other (O122–O241), which takes two holes. A level that makes such a bond may be the stack's own, and the search reaches it beside only some defects.", "HSE06": 1.05, "HISS": 1.67, "TASK": 0.27, "r²SCAN": 0.37}, {"member": "at a depth of 5.9 Å (O52, which was bonded to three Hf)", "note": "With the passivant: In HSE06's charge +2 the stack's own anions have bonded to each other (O122–O241), which takes two holes. A level that makes such a bond may be the stack's own, and the search reaches it beside only some defects.", "HSE06": 1.38, "HISS": 2.01, "TASK": 0.6, "r²SCAN": 0.67}], "agreement": {"margin": 0.05, "HISS against HSE06": {"on_each_member's_sign": {"agree": 3, "disagree": 0}, "on_each_pair's_order": {"agree": 3, "disagree": 0}, "mean_difference": 0.623, "mean_absolute_difference_as_percent_of_the_mean_size": 51.8, "mean_absolute_difference_in_changes_between_members_as_percent_of_their_mean_size": 3.0}, "TASK against HSE06": {"on_each_member's_sign": {"agree": 3, "disagree": 0}, "on_each_pair's_order": {"agree": 2, "disagree": 0, "too_close_to_tell": 1}, "mean_difference": -0.837, "mean_absolute_difference_as_percent_of_the_mean_size": 69.5, "mean_absolute_difference_in_changes_between_members_as_percent_of_their_mean_size": 51.5}, "r²SCAN against HSE06": {"on_each_member's_sign": {"agree": 3, "disagree": 0}, "on_each_pair's_order": {"agree": 3, "disagree": 0}, "mean_difference": -0.683, "mean_absolute_difference_as_percent_of_the_mean_size": 56.8, "mean_absolute_difference_in_changes_between_members_as_percent_of_their_mean_size": 15.2}}}, {"quantity": "the level 0/−1 with the passivant, in eV over the valence edge of monoclinic HfO₂", "methods_and_checks": ["Plane-wave PAW DFT, with waves that fade out about a cutoff of 510 eV and end at 561, the one k-point (¼, ¼, ¼) and 0.01 eV of Gaussian smearing. The meta-GGA r²SCAN and the screened hybrid HSE06 each relaxed all the atoms, at a fixed lattice. The learned potential PET-MAD proposed the forms. Each defect is in its lowest held charge, and a group such as OH is whole unless a note says otherwise. A layer's band edges are calculated apart, in the same functional on a k-mesh, and lined up by the potential at its inner atoms. They are the bulk material's, and lack a thin layer's confinement, though a monolayer's are those of the lone sheet. A crystal's have r²SCAN's shift from spin–orbit coupling, which nothing else has, and a glass's lie in the tails of its bands. Against 10 measured activation energies of H₂'s reaction with dangling bonds and of the H's loss, with zero-point terms, HSE06 was 0.35 eV off on average (16% of their size). That missed our marks, but beat predicting no change between like cases. The others' mean misses were: HISS 0.36 eV (17%), r²SCAN 0.39 eV (18%). At the Si and Ge of a channel, its barriers counted from H₂ in the gas were on average 0.33 eV too low (21%), and its energies to free an H atom 0.48 eV too high (18%). Some of the measured barriers count from H₂ dissolved in the oxide, which could move that first error by 0.1 eV (6%) either way. Those are all in Si, SiGe, SiC or SiO₂, and no other material's, passivant's or step's energy was checked. r²SCAN's anharmonic X–H stretches were on average 2.6% from 12 measured ones, some of them on free surfaces. That failed our check, as it did no better between like cases than predicting no change. Against 10 measured levels of dangling bonds at Si and SiC under SiO₂, HSE06 was 0.58 eV off on average (28% of the gap). That failed our check, as it did no better between like cases than predicting no change. On Si its +1/0 levels were on average 0.31 eV too low (28%), and its 0/−1 levels 0.13 eV too high (12%). On SiC those of a C adatom over a second-layer C, which may not be the measured centre, were 2.01 eV too high (62%). Against 46 measured levels of main-group defects in bulk crystals, placed in the middle of such stacks' channels, HSE06 gave a value for 43, and was 0.13 eV off on average (7% of the gap). That missed our marks, but beat predicting no change between like cases. Against 24 measured levels of transition metals placed likewise, HSE06 was 0.18 eV off on average (13% of the gap). That passed our check. Against 9 measured levels in insulators, which are less surely assigned, HSE06 gave a value for 7, and was 0.54 eV off on average (8% of the insulator's calculated gap), mostly too low. That missed our marks, but beat predicting no change between like cases. Against 36 measured valence offsets at insulators, HSE06 was 0.73 eV off on average (36% of their size), mostly too low. That missed our marks, but beat predicting no change between like cases. HSE06's isotropic hyperfine couplings were a median of 22% from 9 measured ones. That missed our marks, but beat predicting no change between like cases. For monoclinic HfO₂(001) on amorphous SiO₂, the HSE06 barrier for holes from monoclinic HfO₂ into amorphous SiO₂, as a mean over its interfaces, is 0.44 eV (43%) under the median of 2 laboratories' measurements."], "members": [{"member": "at a depth of 1.5 Å (O129, which was bonded to three Hf)", "note": "With the passivant: In charge −1 the atoms ended in different forms in HSE06 and r²SCAN, so part of their difference is one of structure.", "HSE06": 5.61, "HISS": 6.3, "TASK": 5.29, "r²SCAN": 4.84}, {"member": "at a depth of 5.9 Å (O52, which was bonded to three Hf)", "note": "With the passivant: In HSE06's charge +2 the stack's own anions have bonded to each other (O122–O241), which takes two holes. A level that makes such a bond may be the stack's own, and the search reaches it beside only some defects.", "HSE06": 5.6, "HISS": 6.38, "TASK": 5.34, "r²SCAN": 4.75}], "agreement": {"margin": 0.05, "HISS against HSE06": {"on_each_member's_sign": {"agree": 2, "disagree": 0}, "on_each_pair's_order": {"agree": 0, "disagree": 0, "too_close_to_tell": 1}, "mean_difference": 0.735, "mean_absolute_difference_as_percent_of_the_mean_size": 13.1, "mean_absolute_difference_in_changes_between_members_as_percent_of_their_mean_size": null}, "TASK against HSE06": {"on_each_member's_sign": {"agree": 2, "disagree": 0}, "on_each_pair's_order": {"agree": 0, "disagree": 0, "too_close_to_tell": 1}, "mean_difference": -0.29, "mean_absolute_difference_as_percent_of_the_mean_size": 5.2, "mean_absolute_difference_in_changes_between_members_as_percent_of_their_mean_size": null}, "r²SCAN against HSE06": {"on_each_member's_sign": {"agree": 2, "disagree": 0}, "on_each_pair's_order": {"agree": 0, "disagree": 0, "too_close_to_tell": 1}, "mean_difference": -0.81, "mean_absolute_difference_as_percent_of_the_mean_size": 14.5, "mean_absolute_difference_in_changes_between_members_as_percent_of_their_mean_size": null}}}, {"quantity": "the level −1/−2 with the passivant, in eV over the valence edge of monoclinic HfO₂", "methods_and_checks": ["Plane-wave PAW DFT, with waves that fade out about a cutoff of 510 eV and end at 561, the one k-point (¼, ¼, ¼) and 0.01 eV of Gaussian smearing. The meta-GGA r²SCAN and the screened hybrid HSE06 each relaxed all the atoms, at a fixed lattice. The learned potential PET-MAD proposed the forms. Each defect is in its lowest held charge, and a group such as OH is whole unless a note says otherwise. A layer's band edges are calculated apart, in the same functional on a k-mesh, and lined up by the potential at its inner atoms. They are the bulk material's, and lack a thin layer's confinement, though a monolayer's are those of the lone sheet. A crystal's have r²SCAN's shift from spin–orbit coupling, which nothing else has, and a glass's lie in the tails of its bands. Against 10 measured activation energies of H₂'s reaction with dangling bonds and of the H's loss, with zero-point terms, HSE06 was 0.35 eV off on average (16% of their size). That missed our marks, but beat predicting no change between like cases. The others' mean misses were: HISS 0.36 eV (17%), r²SCAN 0.39 eV (18%). At the Si and Ge of a channel, its barriers counted from H₂ in the gas were on average 0.33 eV too low (21%), and its energies to free an H atom 0.48 eV too high (18%). Some of the measured barriers count from H₂ dissolved in the oxide, which could move that first error by 0.1 eV (6%) either way. Those are all in Si, SiGe, SiC or SiO₂, and no other material's, passivant's or step's energy was checked. r²SCAN's anharmonic X–H stretches were on average 2.6% from 12 measured ones, some of them on free surfaces. That failed our check, as it did no better between like cases than predicting no change. Against 10 measured levels of dangling bonds at Si and SiC under SiO₂, HSE06 was 0.58 eV off on average (28% of the gap). That failed our check, as it did no better between like cases than predicting no change. On Si its +1/0 levels were on average 0.31 eV too low (28%), and its 0/−1 levels 0.13 eV too high (12%). On SiC those of a C adatom over a second-layer C, which may not be the measured centre, were 2.01 eV too high (62%). Against 46 measured levels of main-group defects in bulk crystals, placed in the middle of such stacks' channels, HSE06 gave a value for 43, and was 0.13 eV off on average (7% of the gap). That missed our marks, but beat predicting no change between like cases. Against 24 measured levels of transition metals placed likewise, HSE06 was 0.18 eV off on average (13% of the gap). That passed our check. Against 9 measured levels in insulators, which are less surely assigned, HSE06 gave a value for 7, and was 0.54 eV off on average (8% of the insulator's calculated gap), mostly too low. That missed our marks, but beat predicting no change between like cases. Against 36 measured valence offsets at insulators, HSE06 was 0.73 eV off on average (36% of their size), mostly too low. That missed our marks, but beat predicting no change between like cases. HSE06's isotropic hyperfine couplings were a median of 22% from 9 measured ones. That missed our marks, but beat predicting no change between like cases. For monoclinic HfO₂(001) on amorphous SiO₂, the HSE06 barrier for holes from monoclinic HfO₂ into amorphous SiO₂, as a mean over its interfaces, is 0.44 eV (43%) under the median of 2 laboratories' measurements."], "members": [{"member": "at a depth of 1.5 Å (O129, which was bonded to three Hf)", "note": "With the passivant: In charge −1 the atoms ended in different forms in HSE06 and r²SCAN, so part of their difference is one of structure.", "HSE06": 6.03, "HISS": 6.91, "TASK": 5.77}, {"member": "at a depth of 5.9 Å (O52, which was bonded to three Hf)", "note": "With the passivant: In HSE06's charge +2 the stack's own anions have bonded to each other (O122–O241), which takes two holes. A level that makes such a bond may be the stack's own, and the search reaches it beside only some defects.", "HSE06": 5.65, "HISS": 6.45, "TASK": 5.46, "r²SCAN": 4.79}], "agreement": {"margin": 0.05, "HISS against HSE06": {"on_each_member's_sign": {"agree": 2, "disagree": 0}, "on_each_pair's_order": {"agree": 1, "disagree": 0}, "mean_difference": 0.84, "mean_absolute_difference_as_percent_of_the_mean_size": 14.4, "mean_absolute_difference_in_changes_between_members_as_percent_of_their_mean_size": 21.1}, "TASK against HSE06": {"on_each_member's_sign": {"agree": 2, "disagree": 0}, "on_each_pair's_order": {"agree": 1, "disagree": 0}, "mean_difference": -0.225, "mean_absolute_difference_as_percent_of_the_mean_size": 3.9, "mean_absolute_difference_in_changes_between_members_as_percent_of_their_mean_size": 18.4}}}]}